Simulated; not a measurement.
{"formula": "RbFe2Br8", "space_group": "C2/m", "property": "magnetic ordering temperature, exchange couplings and magnons", "method": {"name": "r²SCAN linear response, with a classical Monte Carlo", "program": "The DFT code and UppASD 6.0.2"}, "notes": ["These values belong to the calculated collinear order, which may well not be the real one, and another order would have others.", "The spins are turned slightly, with all the electrons free to relax, and the energy is mapped on E = −Σ J e·e over pairs of unit vectors, so a positive J favours parallel spins.", "The response leaves out the U with which the crystal was relaxed.", "The model leaves out anisotropy, which can hold a collinear order against a small gain.", "The Curie–Weiss temperature is much rougher than an ordering temperature, and can have the wrong sign where couplings compete.", "A coupling's neighbours are the number of such pairs that an atom of its first site has, on average.", "An element's sites are numbered as they come in the structure.", "The remaining notes are on the crystal's structure and ground state.", "r²SCAN+U+rVV10 can choose the wrong magnetic order, or give one to a crystal that really has none."], "caution": "Some of these results are doubtful; see the notes after them.", "structure": {"cell": {"a": 13.796, "b": 6.605, "c": 8.859, "beta": 111.68}, "sites": [["Rb", "2a", 0, 0, 0], ["Fe", "4i", 0.2001, 0, 0.6719], ["Br", "4i", 0.1791, 0, 0.3996], ["Br", "4i", 0.376, 0, 0.8427], ["Br", "8j", 0.1072, 0.2618, 0.739]], "relaxed_in": "r²SCAN+U+rVV10 (U = 2.5 eV on Fe)", "starting_structure": "a calculated one from the Alexandria database"}, "values": {"neel_temperature_K": 77, "mean_field_temperature_K": 189, "curie_weiss_temperature_K": 79, "model_keeps_the_order": false, "magnon_bandwidth_meV": null, "mean_spins_with_what_they_induce_μB": {"Fe": 4.48}, "chief_couplings": [{"pair": "Fe–Fe", "distance_Å": 5.02, "neighbours": 2, "spins": "opposed", "J_meV": -1.3}, {"pair": "Fe–Fe", "distance_Å": 5.23, "neighbours": 1, "spins": "opposed", "J_meV": -2.0}, {"pair": "Fe–Fe", "distance_Å": 6.38, "neighbours": 2, "spins": "opposed", "J_meV": -2.1}, {"pair": "Fe–Fe", "distance_Å": 6.6, "neighbours": 2, "spins": "parallel", "J_meV": 19.5}, {"pair": "Fe–Fe", "distance_Å": 7.65, "neighbours": 4, "spins": "parallel", "J_meV": -0.9}, {"pair": "Fe–Fe", "distance_Å": 8.17, "neighbours": 1, "spins": "opposed", "J_meV": -5.7}, {"pair": "Fe–Fe", "distance_Å": 19.81, "neighbours": 2, "spins": "parallel", "J_meV": -1.2}]}, "ground_state": {"method": "r²SCAN+U+rVV10", "program": "dft", "energy_above_hull_meV_per_atom": 95, "magnetic_order": "antiferromagnetic"}, "notes_on_the_results": {"notes": ["An oxide or a halide without a gap is often a false metal, whose couplings can be far from the real crystal's.", "In this calculation it is a metal. The moments on Br1 (0.26 μB) and Br2 (0.25 μB) count as induced, and not as spins. Induced moments are by Hirshfeld's partitioning.", "All of one atom's couplings add up to: Fe +48.7 meV. In such a sum each counts as positive where it favours this order. The model fades them out between 12 and 24 Å, and each sum is of the faded ones, though the chief couplings are given whole. In the model, parallel spins lie 14 meV per spin above this order, with the structure held.", "Cooled in UppASD, the model ends in a spiral or canted state, 0.06 meV per spin below this order. That gain is 0.2% of the cooled state's energy. In that state the Fe–Fe pairs at 6.38 Å that are opposed in this order have a mean cosine of −0.83, and the Fe–Fe pairs at 7.65 Å that are parallel in this order have a mean cosine of +0.50.", "In a classical Monte Carlo (UppASD) the cooled state orders at 77 K, against 189 K in mean field. That state isn't the collinear order that was calculated, but is nearly level with it and has no net moment either, so its temperatures are taken for the crystal's.", "The response is on a k-mesh of 288 points, with a smearing of 0.1 eV.", "A metal's distant couplings converge slowly. In our test on 142 metals of up to 16 atoms, by the force theorem, a k-mesh 1.5 times as fine, with the couplings faded out by 36 Å, changed the mean-field temperature by a median 1%. It changed those stiffnesses and magnon speeds that we would give as values by a median 3%, and one in ten by over 14%, and it reversed the order's stability against small turns in 9 of the metals.", "The remaining notes are on the crystal's structure and ground state.", "The ground state's Fermi level lies about 0.7 eV below a gap of about 1.2 eV, with 1 hole between them for every 11 atoms.", "The crystal comes out as a metal with its U, which suits insulators: a U favours moments, and an order of charges or orbitals that would open a gap can be missed."]}, "run_times": {"this_property": ["r²SCAN single point (11 atoms, 45 k-points, spin-polarised, light settings): 49 s on 4 vCPUs (Intel Xeon).", "r²SCAN single point with exchange couplings (11 atoms, 288 k-points, spin-polarised): 10 min on 16 vCPUs (Intel Xeon).", "UppASD, classical Heisenberg Monte Carlo temperature scan with the model's ground state (2 spins and 315 couplings per cell, supercells of some thousands of spins): 5.6 min on 2 vCPUs (AMD EPYC).", "Together these used 3.0 vCPU-hours."]}}